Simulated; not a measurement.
{"formula": "NbO2F", "space_group": "Amm2", "property": "effective masses", "method": {"name": "r²SCAN without spin–orbit coupling or phonons, as the bare bands' conductivity masses, averaged over each edge's carriers at 300 K", "program": "The DFT code and BoltzTraP2 26.3.1", "known_error": "In our tests against HSE06 with spin–orbit coupling, r²SCAN's mean masses were 8% off for the electrons of 12 semiconductors and 13% off for the holes of nine, which were mostly too light."}, "notes": ["A carrier's mass is the harmonic mean over directions.", "The distance to the next band is the least at one k-point, among the states within 0.1 eV of the edge.", "Values are capped at 50 mₑ. A heavier mass is only rough, and the interpolation's noise can make it far too light.", "Coordinates of k are in the reciprocal axes of the conventional cell.", "The remaining notes are on the crystal's structure and ground state.", "The gap in r²SCAN is typically 20 to 30% too narrow, by our tests."], "structure": {"cell": {"a": 3.932, "b": 7.661, "c": 8.027}, "sites": [["Nb", "2a", 0, 0, 0], ["Nb", "2a", 0, 0, 0.4742], ["O", "2a", 0, 0, 0.2242], ["O", "2b", 0.5, 0, 0.4815], ["O", "4d", 0, 0.2449, 0.9686], ["F", "2a", 0, 0, 0.7271], ["F", "2b", 0.5, 0, 0.9612]], "relaxed_in": "r²SCAN", "starting_structure": "a calculated one from the Materials Project"}, "values": {"electron_mass_mₑ": 0.5, "electron_masses_by_direction_mₑ": {"along b": 0.29, "along a": 0.4, "along c": 46}, "electron_density_of_states_mass_mₑ": 1.5, "effective_density_of_conduction_states_at_300_K_per_cm3": 4.5e+19, "conduction_bottom_at": "Γ", "distance_to_the_next_conduction_band_eV": 0.15, "hole_mass_mₑ": 2.3, "hole_masses_by_direction_mₑ": {"along b": 0.9, "along a": 5.1, "along c": "over 50"}, "hole_density_of_states_mass_mₑ": 8.6, "effective_density_of_valence_states_at_300_K_per_cm3": 6.3e+20, "valence_top_at": "zone-boundary point k = (0.5, 0.5, 0.5)", "distance_to_the_next_valence_band_eV": 0.38}, "ground_state": {"method": "r²SCAN", "program": "dft", "energy_above_hull_meV_per_atom": 110, "magnetic_order": "none"}, "notes_on_the_results": {"notes": ["Holes, whose edge lies at the zone-boundary point k = (0.5, 0.5, 0.5): 0.90 mₑ along b, 5.12 along a and 61000 along c, with a harmonic mean of 2.30. Their density-of-states mass, with all bands and valleys, is 8.57 mₑ. At the edge's own wavevector, the next band lies 0.74 eV lower. Among the states within 0.1 eV of the edge, that vertical distance falls to about 0.38 eV.", "The remaining notes are on the crystal's structure and ground state.", "The crystal lies 110 meV per atom above another structure of this formula, one from our own calculations in space group P3_121."]}, "run_times": {"this_property": ["r²SCAN single point with band energies, 3 runs (8 atoms, 72 k-points): from 7 s (bands at 1 k-point) to 17 s (bands at 84 k-points) on 4 vCPUs (Intel Xeon), summing to 37 s.", "r²SCAN single point with band energies, 4 runs (8 atoms, 72 k-points): from 11 s (bands at 292 k-points) to 15 s (bands at 320 k-points) on 16 vCPUs (Intel Xeon), summing to 49 s.", "BoltzTraP2, band interpolation and Boltzmann transport (8 atoms, 5 bands, 676 irreducible k-points): 34 s on 4 vCPUs (Intel Xeon).", "Together these used 18 vCPU-minutes."]}}